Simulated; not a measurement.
{"material": "amorphous SiO₂/largely crystalline HfO₂ with an oxide layer of 75% Ge and 25% Gd", "family": "dipole layers between amorphous silica and largely crystalline hafnia", "design": {"dopant": "Gd", "codopant": "Ge", "share": 75}, "added_cations_1e14_per_cm2": {"Gd": 1.81, "Ge": 5.44}, "method": "Learned potentials made this structure. NEP89 quenched the two films, and PET-MAD relaxed them, and then, with every mass set to 25 u, melted the middle of the stack at 5000 K, held it at 3200 K for 4.5 ps, cooled it to 1400 K in 9 ps and then to 100 K, and relaxed it. r²SCAN in VASP at 420 eV (PAW, Γ point, dipole correction) then relaxed it for up to 12 steps, towards 0.12 eV/Å. Atoms tagged 0 stayed where the potentials put them, and those tagged 2 moved as one body. A threshold shift is the vacuum step of a blank, which is the same stack with a layer of HfO₂, less this stack's. The learned potential is poor for open 4f shells, so it melted Y in place of Gd, and only the DFT relaxation tells the two apart. There Gd is trivalent, with its 4f electrons held in the core, so their levels are left out of the gap. Our DFT code has no PAW file of Eu, Gd or Yb with 4f in the core, so VASP calculated these cells. The undoped ones are our DFT code's.", "check_against_measurements": "This method missed its check: for six elements, differences between mean shifts were 0.32 V off, where 0.25 was allowed and predicting no change gives 0.44. That supports a large change's direction, and not its size. The other quantities are unchecked. Measured with Gd alone, in other stacks: about −0.35 V from a cap of unknown dose, though +0.11 V without the gate's silicon overlayer (Caraveo-Frescas et al., Applied Physics Letters, 2012). No measured shift was compared for Ge.", "limits": "There is no silicon channel, gate metal or fixed charge, and the layer was put at the interface by hand. The potentials have no explicit long-range electrostatics. PET-MAD's energies favour large dipoles more than r²SCAN's do, so it probably exaggerates differences between layers. The slab's free faces can set its gap. The melt's height is fixed by an assumed volume for each oxide, which the added thickness mostly repeats.", "note": "This is one small glass. Its step scatters from glass to glass by 0.6 to 1.2 V, depending on the layer, so only the mean of many is a prediction. A state's shares are of its weight inside VASP's PAW spheres, and another division would give other shares.", "zero_of_the_shifts": "The blank only adds HfO₂ to HfO₂, which should shift nothing, yet its vacuum step lies 0.26 ± 0.05 V from that of the stack with no layer, for an unknown cause. So the zero of these shifts is unsure by about that much, and those from the blank were mostly more negative than the measured ones. This layer's mean shift is negative from the blank and positive from the stack with no layer, so the calculation doesn't show which way it moves a threshold.", "threshold_shift_of_all_cells_V": {"mean": -0.176, "standard_error": 0.08, "cells": 125, "mean_from_the_stack_with_no_layer": 0.092}, "r2SCAN": {"vacuum_step_hafnia_less_silica_eV": -0.852, "slab_gap_eV": 3.998, "highest_filled_state_shares": {"Si": 0.0, "O": 0.94, "Hf": 0.05, "Ge": 0.0, "Gd": 0.0}, "lowest_empty_state_shares": {"Si": 0.01, "O": 0.32, "Hf": 0.48, "Ge": 0.16, "Gd": 0.03}, "threshold_shift_V": -0.674, "largest_force_left_eV_per_angstrom": 0.123, "dopants": {"Gd": {"effective_coordination_number": 4.91, "oxygen_bond_angstrom": 2.243, "share_of_its_oxygens_on_Si": 0.45, "share_of_its_oxygens_on_Hf": 0.36}, "Ge": {"effective_coordination_number": 3.95, "oxygen_bond_angstrom": 1.758, "share_of_its_oxygens_on_Si": 0.3, "share_of_its_oxygens_on_Hf": 0.4}}, "Si_O_Si_bridges": 43, "oxygens_on_one_Si": 10, "O_O_bonds": 0}, "structure_from_the_learned_potentials": {"cell_angstrom": [10.5, 10.5, 29.0], "elements": "Si Si O O Si O Si O Si Si O O O O O O Si O O Si O O Si O O O O O Si O O O O Si O O Si Si O O Si O Si Si O O Si Si O O O O O O Si O O O O O O O Si O O Si O Si Si O O Si O O O Hf Hf O Hf Hf O Hf Hf O O O O O O Hf O O O O O O O O O Hf Hf O O O Hf Hf O O O Hf O O O O Hf O Hf O O Hf Hf O Hf Hf Hf Hf O O O O O Hf O Hf O O O O O Hf O O O Hf O Ge O O Gd O Ge O O O O Ge O O O O O O Ge Gd Ge Ge O", "tags": "10101111000111100010000110110000000110011110001110101001110001100001000111221222111212212211122122212112111212222121112212112121112222112121112211111111111111111111111", "positions_angstrom": [[0.743, 3.89, 11.772], [3.743, 7.962, 6.102], [10.114, 7.375, 13.033], [6.683, 7.696, 7.997], [9.376, 6.3, 12.028], [1.243, 7.797, 9.43], [4.992, 9.098, 13.775], [2.704, 5.603, 9.112], [7.82, 4.75, 7.155], [2.595, 2.684, 7.432], [5.491, 1.182, 6.268], [1.959, 9.827, 11.475], [4.283, 5.574, 12.81], [4.033, 10.272, 13.012], [6.305, 9.688, 10.113], [7.615, 5.301, 8.674], [2.109, 6.927, 8.412], [10.08, 1.79, 8.268], [6.179, 6.976, 10.381], [6.416, 6.373, 8.882], [4.412, 10.348, 8.23], [3.906, 3.559, 7.751], [4.159, 0.345, 6.694], [6.035, 8.561, 12.603], [4.119, 8.582, 10.922], [9.396, 4.462, 6.992], [2.18, 4.598, 11.694], [4.247, 0.707, 10.593], [6.806, 7.455, 6.385], [1.114, 6.364, 7.28], [6.284, 1.548, 8.765], [2.072, 2.208, 8.868], [2.573, 7.153, 5.25], [4.028, 4.717, 8.872], [5.128, 5.672, 8.219], [0.267, 3.535, 10.257], [10.125, 7.972, 9.535], [6.64, 1.864, 7.199], [7.368, 5.939, 6.13], [0.678, 1.348, 15.142], [0.394, 10.204, 11.352], [10.166, 4.907, 12.328], [0.37, 7.287, 14.476], [9.496, 8.738, 6.457], [3.752, 9.564, 5.802], [1.523, 3.654, 6.758], [3.539, 10.009, 11.45], [0.571, 2.173, 9.456], [4.441, 4.233, 10.396], [0.493, 5.216, 5.062], [7.87, 6.027, 12.422], [6.892, 3.44, 6.922], [1.0, 2.589, 12.795], [9.544, 8.254, 8.018], [1.056, 6.641, 5.688], [9.521, 6.761, 10.438], [9.939, 9.258, 10.491], [0.409, 1.088, 10.586], [3.296, 7.754, 7.666], [2.926, 1.389, 6.541], [8.011, 1.134, 6.802], [10.324, 10.432, 12.842], [3.739, 4.247, 11.888], [10.473, 7.84, 5.505], [5.292, 7.533, 5.77], [9.605, 1.288, 6.774], [10.063, 10.273, 6.392], [5.366, 0.359, 9.435], [0.107, 3.94, 6.054], [7.954, 8.522, 5.915], [10.096, 2.412, 5.666], [5.746, 8.415, 10.989], [0.594, 2.292, 20.362], [10.392, 4.867, 17.673], [1.957, 4.027, 22.121], [8.677, 0.526, 23.503], [6.546, 0.436, 19.576], [4.675, 7.532, 21.927], [3.43, 0.528, 23.512], [6.091, 2.277, 22.402], [5.569, 7.967, 17.804], [1.362, 9.792, 16.592], [0.492, 3.207, 16.569], [9.928, 4.03, 21.917], [3.307, 6.307, 19.51], [9.926, 0.529, 21.92], [4.726, 2.281, 23.879], [4.577, 2.178, 16.031], [4.676, 0.532, 21.925], [0.844, 5.778, 22.402], [8.282, 4.135, 19.319], [8.108, 8.711, 16.462], [8.46, 0.362, 19.52], [9.925, 7.529, 21.918], [1.956, 7.53, 22.122], [1.779, 0.544, 18.358], [9.974, 2.28, 23.877], [7.534, 9.279, 23.926], [7.534, 5.774, 23.931], [4.861, 0.324, 16.63], [6.091, 9.278, 22.404], [3.052, 0.043, 15.822], [10.243, 7.391, 18.551], [2.283, 2.278, 23.938], [1.588, 7.622, 19.402], [10.364, 0.603, 19.406], [6.012, 5.956, 20.315], [2.284, 9.279, 23.937], [0.87, 9.453, 20.244], [3.428, 7.528, 23.514], [7.206, 0.528, 22.111], [4.676, 4.035, 21.927], [1.956, 0.528, 22.124], [6.099, 9.178, 20.32], [0.843, 2.278, 22.406], [6.206, 2.27, 20.306], [6.425, 4.148, 19.695], [2.237, 3.812, 18.071], [9.975, 9.274, 23.877], [8.68, 7.524, 23.503], [10.176, 3.945, 19.561], [7.533, 2.276, 23.926], [3.0, 0.425, 19.918], [4.874, 7.618, 19.692], [0.842, 9.277, 22.406], [3.808, 3.894, 16.724], [7.206, 4.028, 22.112], [4.594, 0.445, 18.648], [5.628, 9.828, 15.051], [4.797, 4.13, 18.524], [7.203, 7.526, 22.119], [3.428, 4.028, 23.513], [9.975, 5.775, 23.874], [8.679, 4.025, 23.502], [9.98, 10.329, 17.4], [8.296, 0.972, 15.384], [4.726, 5.779, 23.889], [10.159, 2.356, 18.147], [2.283, 5.779, 23.933], [2.952, 4.239, 19.884], [3.268, 2.353, 20.291], [7.827, 6.223, 17.455], [4.728, 9.28, 23.883], [6.089, 5.776, 22.41], [1.674, 6.278, 14.26], [3.389, 6.326, 14.231], [3.985, 2.962, 12.787], [0.794, 8.732, 15.02], [2.926, 1.776, 14.248], [6.823, 0.43, 17.511], [8.343, 10.394, 16.754], [1.049, 5.414, 20.196], [9.436, 3.577, 15.484], [6.694, 3.567, 14.777], [2.245, 3.421, 15.528], [6.845, 7.499, 16.697], [9.93, 6.561, 15.588], [3.331, 8.88, 19.952], [3.89, 7.974, 14.153], [8.775, 2.252, 13.222], [4.143, 5.444, 15.536], [2.043, 8.282, 17.612], [10.297, 1.492, 13.605], [6.428, 5.453, 13.784], [9.581, 6.406, 17.302], [8.115, 2.657, 14.82], [6.382, 7.014, 15.134]]}, "structure_after_r2SCAN": {"cell_angstrom": [10.5, 10.5, 29.0], "elements": "Si Si O O Si O Si O Si Si O O O O O O Si O O Si O O Si O O O O O Si O O O O Si O O Si Si O O Si O Si Si O O Si Si O O O O O O Si O O O O O O O Si O O Si O Si Si O O Si O O O Hf Hf O Hf Hf O Hf Hf O O O O O O Hf O O O O O O O O O Hf Hf O O O Hf Hf O O O Hf O O O O Hf O Hf O O Hf Hf O Hf Hf Hf Hf O O O O O Hf O Hf O O O O O Hf O O O Hf O Ge O O Gd O Ge O O O O Ge O O O O O O Ge Gd Ge Ge O", "tags": "10101111000111100010000110110000000110011110001110101001110001100001000111221222111212212211122122212112111212222121112212112121112222112121112211111111111111111111111", "positions_angstrom": [[0.768, 3.947, 11.721], [3.743, 7.962, 6.102], [10.218, 7.517, 12.876], [6.683, 7.696, 7.997], [9.438, 6.38, 11.979], [1.264, 7.828, 9.419], [5.057, 9.192, 13.733], [2.7, 5.6, 9.102], [7.82, 4.75, 7.155], [2.595, 2.684, 7.432], [5.491, 1.182, 6.268], [1.948, 9.904, 11.505], [4.239, 5.808, 12.657], [4.104, 10.355, 12.941], [6.295, 9.703, 10.087], [7.615, 5.301, 8.674], [2.109, 6.927, 8.412], [10.08, 1.79, 8.268], [6.159, 6.985, 10.372], [6.416, 6.373, 8.882], [4.412, 10.348, 8.23], [3.906, 3.559, 7.751], [4.159, 0.345, 6.694], [6.038, 8.577, 12.55], [4.094, 8.622, 10.884], [9.396, 4.462, 6.992], [2.215, 4.63, 11.632], [4.225, 0.755, 10.556], [6.806, 7.455, 6.385], [1.114, 6.364, 7.28], [6.284, 1.548, 8.765], [2.072, 2.208, 8.868], [2.573, 7.153, 5.25], [4.028, 4.717, 8.872], [5.128, 5.672, 8.219], [0.271, 3.591, 10.209], [10.145, 8.007, 9.522], [6.64, 1.864, 7.199], [7.368, 5.939, 6.13], [0.758, 1.494, 15.069], [0.371, 10.256, 11.361], [10.237, 5.002, 12.292], [0.392, 7.489, 14.361], [9.496, 8.738, 6.457], [3.752, 9.564, 5.802], [1.523, 3.654, 6.758], [3.53, 10.053, 11.425], [0.565, 2.203, 9.452], [4.488, 4.27, 10.374], [0.493, 5.216, 5.062], [7.941, 6.138, 12.41], [6.892, 3.44, 6.922], [1.034, 2.639, 12.716], [9.544, 8.254, 8.018], [1.056, 6.641, 5.688], [9.53, 6.784, 10.378], [9.957, 9.294, 10.47], [0.387, 1.134, 10.586], [3.296, 7.754, 7.666], [2.926, 1.389, 6.541], [8.011, 1.134, 6.802], [10.266, 10.512, 12.828], [3.784, 4.388, 11.851], [10.473, 7.84, 5.505], [5.292, 7.533, 5.77], [9.605, 1.288, 6.774], [10.063, 10.273, 6.392], [5.359, 0.378, 9.43], [0.107, 3.94, 6.054], [7.954, 8.522, 5.915], [10.096, 2.412, 5.666], [5.723, 8.432, 10.952], [0.664, 2.601, 20.11], [10.405, 5.146, 17.435], [2.027, 4.348, 21.844], [8.746, 0.847, 23.226], [6.625, 0.754, 19.368], [4.745, 7.853, 21.651], [3.5, 0.85, 23.236], [6.161, 2.599, 22.126], [5.544, 8.433, 17.558], [1.424, 10.033, 16.418], [0.56, 3.478, 16.381], [9.997, 4.352, 21.64], [3.37, 6.617, 19.311], [9.996, 0.85, 21.644], [4.796, 2.603, 23.602], [4.609, 2.325, 15.919], [4.746, 0.853, 21.648], [0.913, 6.1, 22.126], [8.355, 4.447, 19.101], [8.168, 9.01, 16.337], [8.528, 0.582, 19.209], [9.994, 7.851, 21.641], [2.026, 7.851, 21.846], [1.847, 0.83, 18.153], [10.044, 2.602, 23.6], [7.604, 9.6, 23.65], [7.603, 6.095, 23.655], [4.928, 0.462, 16.506], [6.16, 9.6, 22.128], [3.151, 0.182, 15.673], [10.277, 7.652, 18.372], [2.353, 2.6, 23.661], [1.618, 7.9, 19.22], [10.433, 0.896, 19.184], [6.072, 6.287, 20.049], [2.354, 9.6, 23.66], [0.913, 9.742, 20.008], [3.498, 7.85, 23.238], [7.275, 0.849, 21.834], [4.746, 4.357, 21.65], [2.026, 0.85, 21.848], [6.173, 9.484, 20.071], [0.913, 2.599, 22.129], [6.318, 2.602, 20.047], [6.494, 4.485, 19.439], [2.265, 4.09, 17.871], [10.045, 9.596, 23.6], [8.749, 7.846, 23.227], [10.244, 4.247, 19.321], [7.602, 2.597, 23.649], [3.075, 0.742, 19.708], [4.899, 7.95, 19.471], [0.912, 9.599, 22.129], [3.86, 4.051, 16.546], [7.276, 4.35, 21.836], [4.685, 0.732, 18.489], [5.738, 10.002, 14.933], [4.833, 4.433, 18.314], [7.272, 7.847, 21.842], [3.498, 4.349, 23.237], [10.044, 6.097, 23.597], [8.749, 4.347, 23.225], [10.079, 10.57, 17.23], [8.484, 1.217, 15.204], [4.795, 6.1, 23.612], [10.19, 2.632, 17.927], [2.352, 6.1, 23.657], [3.02, 4.547, 19.653], [3.347, 2.666, 20.054], [7.786, 6.548, 17.317], [4.797, 9.602, 23.606], [6.158, 6.097, 22.133], [1.677, 6.433, 14.263], [3.388, 6.499, 14.13], [4.153, 3.182, 12.805], [0.852, 8.929, 14.882], [2.985, 1.896, 14.12], [6.886, 0.793, 17.294], [8.429, 10.693, 16.631], [1.102, 5.728, 19.954], [9.561, 3.806, 15.217], [6.752, 3.783, 14.753], [2.308, 3.616, 15.352], [6.853, 7.858, 16.523], [9.839, 6.841, 15.411], [3.387, 9.202, 19.758], [3.881, 8.147, 14.134], [8.826, 2.429, 13.039], [4.248, 5.582, 15.351], [2.098, 8.537, 17.455], [10.285, 1.588, 13.57], [6.392, 5.653, 13.711], [9.555, 6.691, 17.136], [8.19, 2.902, 14.631], [6.379, 7.328, 14.976]]}, "run_times": ["melt and quench of 2 cells with the learned potential PET-MAD, 64 runs (167 atoms): 2,115 to 6,260 s each on 4 vCPUs (AMD EPYC, Intel Xeon).", "r²SCAN relaxation in VASP, 127 runs (167 atoms): 898 to 16,058 s each on 16 vCPUs (AMD EPYC, Intel Xeon).", "HSE06 single point in VASP, 4 runs (167 atoms): 1,691 to 2,529 s each on 16 vCPUs (AMD EPYC).", "r²SCAN relaxation in VASP, with no result as it passed its time limit: 24,004 s on 16 vCPUs (AMD EPYC)."]}